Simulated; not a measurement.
{"formula": "C8H10N2OS", "space_group": "P-1", "property": "band gap under pressure", "method": {"name": "r²SCAN+rVV10, from cells of slightly less and more volume with the shape and atoms relaxed, at 0 K", "program": "dft", "known_error": "In our tests of r²SCAN on nine mostly stiff crystals without moments, the gap's dE/d ln V was on average 1.0 eV from the measured one and its dE/dP 7 meV per GPa, though a soft crystal's error per GPa can be many times that."}, "notes": ["Its molecules, chains or layers are only weakly bound to one another, so the modulus, and any slope per GPa, is rough.", "The remaining notes are on the crystal's structure and ground state.", "In a crystal of molecules, the gap in r²SCAN+rVV10 was typically 35 to 45% narrower than by G₀W₀ in our tests."], "structure": {"cell": {"a": 6.675, "b": 8.339, "c": 8.817, "alpha": 65.04, "beta": 70.55, "gamma": 82.09}, "sites": [["C", "2i", 0.0045, 0.0049, 0.2827], ["C", "2i", 0.0065, 0.7643, 0.9876], ["C", "2i", 0.0259, 0.5141, 0.2513], ["C", "2i", 0.082, 0.3908, 0.869], ["C", "2i", 0.2033, 0.824, 0.9661], ["C", "2i", 0.2253, 0.5713, 0.2283], ["C", "2i", 0.3121, 0.7266, 0.0862], ["C", "2i", 0.3928, 0.3086, 0.4037], ["H", "2i", 0.0335, 0.1001, 0.7466], ["H", "2i", 0.0466, 0.6042, 0.6361], ["H", "2i", 0.1151, 0.9546, 0.3591], ["H", "2i", 0.1406, 0.949, 0.6441], ["H", "2i", 0.2355, 0.4359, 0.8529], ["H", "2i", 0.2734, 0.9451, 0.8574], ["H", "2i", 0.274, 0.2598, 0.2398], ["H", "2i", 0.3937, 0.5539, 0.3965], ["H", "2i", 0.3961, 0.0822, 0.3714], ["H", "2i", 0.4656, 0.7726, 0.0695], ["O", "2i", 0.109, 0.1501, 0.1253], ["N", "2i", 0.3372, 0.4794, 0.3517], ["N", "2i", 0.3417, 0.2088, 0.3375], ["S", "2i", 0.472, 0.779, 0.4452]], "relaxed_in": "r²SCAN+rVV10", "starting_structure": "a measured one from the Crystallography Open Database"}, "values": {"gap_slope_with_pressure_meV_per_GPa": -107, "gap_slope_with_log_volume_eV": 1.4, "least_direct_gap_slope_with_log_volume_eV": 1.29, "hydrostatic_bulk_modulus_GPa": 13.1}, "ground_state": {"method": "r²SCAN+rVV10", "program": "dft", "energy_above_hull_meV_per_atom": 181, "band_gap_eV": 3.55, "magnetic_order": "none"}, "notes_on_the_results": {"notes": ["With 2% less and more volume (steps of 0.02 in ln V), and the shape and atoms relaxed, the pressure changes by +0.28 and −0.24 GPa, which is a bulk modulus of 13.1 GPa. Each 1% of volume changes a by 0.34%, b by 0.19% and c by 0.39%, and the angles too.", "The r²SCAN+rVV10 gap changes by −28 meV when squeezed and by +28 meV when stretched, so dE/d ln V is 1.40 eV and dE/dP is −107.2 meV per GPa.", "The least direct gap changes by −26 meV when squeezed and by +25 meV when stretched, so its dE/d ln V is 1.29 eV and its dE/dP is −98.8 meV per GPa."]}, "run_times": {"this_property": ["r²SCAN+rVV10 relaxation in a fixed cell, 11 runs (44 atoms, 96 k-points): from 21 s (4 steps) to 1.8 min (9 steps) on 16 vCPUs, summing to 8.2 min.", "r²SCAN+rVV10 single point with band energies, 3 runs (44 atoms, 36 k-points, bands at 81 k-points): 10 to 28 s each on 16 vCPUs, summing to 50 s.", "Together these used 2.4 vCPU-hours."]}}